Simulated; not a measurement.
{"formula": "YCuGa", "space_group": "C2/m", "property": "orbital make-up of the electronic states", "method": {"name": "r²SCAN, with Löwdin's projections of the states", "program": "our DFT code", "known_error": "In our tests on 61 crystals, our DFT code and VASP agreed within 0.05 eV on a centre and 1 point on a share nine times in ten, but another choice of orbitals often changes a share by 10 to 60% of itself, and typically moves a centre by 0.1 eV, or by 0.3 for an early metal's d and 0.7 for a metal's p."}, "notes": ["Our DFT code projects the states on free atoms' orbitals, made orthogonal by Löwdin's method, and our own script averages over energy, so counts and shares are approximate.", "A shell's centre is the mean energy of the middle 80% of its filled states, over all its element's atoms, and its marks are the means around their 10% and 90% points. Its count includes its share of the bonds, so a formally empty shell has one too.", "Energies are from the Fermi level, and states are counted down to −12 eV, or −17 for Y 4d, Ga 4s and Ga 4p. A shell may have gaps between its marks, so its centre is a mean and needn't be a level. Weight in a distant band can pull a mark far out, and the centre too.", "Densities of states are of both spins, and are converged to about 5%, except beside narrow peaks and in dips. Those at the Fermi level are averaged over about 0.1 eV, so beside a steep edge they take in its tail.", "The rest of the states lies in shells that aren't named, such as most elements' outer s, or in no orbital, as between the atoms. Most metals' empty p shells aren't projected on, so their neighbours' counts and shares take in part of that weight.", "The d shell of Y is wide enough to take in part of the neighbours' states, so its weight in the filled states and at the Fermi level can be too high."], "caution": "The crystal's structure or ground state is in some doubt; see the notes after the results.", "structure": {"cell": {"a": 10.102, "b": 4.3, "c": 7.032, "beta": 132.27}, "sites": [["Y", "4i", 0.0373, 0, 0.2948], ["Cu", "4i", 0.3329, 0, 0.2849], ["Ga", "4i", 0.334, 0, 0.8855]], "relaxed_in": "r²SCAN", "starting_structure": "a guess, made by putting other elements into another crystal's structure, and relaxing or resizing it with learned potentials"}, "values": {"filled_shells": {"Y 4d": {"electrons_per_atom": 2.1, "centre_eV": -2.21, "lower_mark_eV": -6.0, "upper_mark_eV": -0.3}, "Cu 3d": {"electrons_per_atom": 9.7, "centre_eV": -3.15, "lower_mark_eV": -3.7, "upper_mark_eV": -2.4}, "Ga 4s": {"electrons_per_atom": 1.2, "centre_eV": -6.55, "lower_mark_eV": -8.4, "upper_mark_eV": -2.2}, "Ga 4p": {"electrons_per_atom": 2.6, "centre_eV": -2.32, "lower_mark_eV": -5.6, "upper_mark_eV": -0.4}}, "states_at_the_fermi_level_per_eV_per_atom": 0.46, "mean_states_per_eV_per_atom_in_ranges_from_the_fermi_level": {"−1.5 to 0 eV": 0.6, "−0.3 to 0 eV": 0.5, "0 to 0.3 eV": 0.43, "0 to 1.5 eV": 0.48}, "shares_at_the_fermi_level_percent": {"Y 4d": 49, "Ga 4p": 32, "Cu 3d": 7, "Ga 4s": 2, "the rest": 11}, "states_at_the_fermi_level_per_eV_per_atom_of_its_element": {"Y 4d": 0.69, "Cu 3d": 0.093, "Ga 4s": 0.026, "Ga 4p": 0.44}}, "ground_state": {"method": "r²SCAN", "program": "our DFT code", "energy_above_hull_meV_per_atom": 23, "magnetic_order": "none"}, "notes_on_the_results": {"notes": ["Within 1.5 eV of the Fermi level the density of states, per eV and atom and averaged over about 0.1 eV, is highest (0.85) at +0.80 eV. It stays above half of that from +0.58 to +1.23 eV. Within 1.5 eV of the Fermi level it is lowest (0.31) at the upper end of that range.", "The remaining notes are on the crystal's structure and ground state.", "The crystal lies 23 meV per atom above another structure of this formula, one from Alexandria in space group Pnma."]}, "run_times": {"this_property": ["Our DFT code, r²SCAN single point with density of states (6 atoms, 10×10×10 k-mesh, 18×18×18 k-mesh for the density of states): 38 s on 16 vCPUs (AMD EPYC)."]}}